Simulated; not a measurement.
{"formula": "CdCON2H4Cl2", "space_group": "P-1", "property": "point defect", "of": {"defect": "O on N's site", "site": ["N", "2i", 0.2288, 0.8386, 0.4151]}, "method": {"name": "HSE06 supercell at one k-point, with the atoms held where r²SCAN+rVV10 left them after a search in PBEsol, and corrected for its size", "program": "VASP 6.6.1, with our DFT code for the band gap and the permittivities, and pydefect 0.10.1 for the correction"}, "notes": ["Charges from +1 to −1 were calculated, in a supercell of 88 atoms whose images lie 10.4 Å apart. There, at one mean-value k-point, away from Γ, VASP relaxed 13 defect structures with PBEsol, and then, with r²SCAN+rVV10, the best at each charge that the defect held. A relaxation stops, often at its first step in the second functional, once it is predicted to gain under 4 meV more in the first or 8 meV in the second, and that gain is counted. One that runs out of steps may have up to 50 meV left. The size correction (after Kumagai and Oba) uses a static permittivity of 4.6 to 6.9 by axis. Of two sites it is on the one that is lowest at a charge of +1, by 0.98 eV in PBEsol. Its other charges were started only there, and on another site its levels may differ.", "Only the nearest neighbours are listed, so longer bonds may be left out.", "The remaining notes are on the crystal's structure and ground state.", "The gap in r²SCAN+rVV10 is typically 20 to 30% too narrow, by our tests."], "caution": "Some of these results are doubtful; see the notes after them.", "structure": {"cell": {"a": 3.739, "b": 8.072, "c": 9.648, "alpha": 76.63, "beta": 85.81, "gamma": 83.45}, "sites": [["Cd", "2i", 0.2633, 0.3823, 0.1828], ["C", "2i", 0.3221, 0.9713, 0.3135], ["O", "2i", 0.2145, 0.1228, 0.3245], ["N", "2i", 0.2288, 0.8386, 0.4151], ["N", "2i", 0.4802, 0.0613, 0.8011], ["H", "2i", 0.0828, 0.8579, 0.5041], ["H", "2i", 0.3343, 0.7182, 0.4134], ["H", "2i", 0.3727, 0.182, 0.801], ["H", "2i", 0.3698, 0.964, 0.8697], ["Cl", "2i", 0.19, 0.695, 0.9894], ["Cl", "2i", 0.2933, 0.5015, 0.6816]], "relaxed_in": "r²SCAN+rVV10", "starting_structure": "a measured one from the Crystallography Open Database"}, "values": {"host_band_gap_eV": 5.25, "stable_charges": [1, -1], "transition_levels": [{"charges": "+1/-1", "above_valence_band_eV": 4.2, "below_conduction_band_eV": 1.05}]}, "ground_state": {"method": "r²SCAN+rVV10", "program": "our DFT code", "energy_above_hull_meV_per_atom": 11, "magnetic_order": "none"}, "notes_on_the_results": {"notes": ["VASP then ran HSE06 on three of the defect's structures and on the perfect cell, with the atoms held. Those are the states that were stable in r²SCAN or might become so, and the hybrid hasn't tested any other charge. The valence-band top is the perfect cell's highest level, moved by r²SCAN's step from its k-point to the true top, and the gap of 5.3 eV is HSE06's by our DFT code.", "As the Fermi level rises through the gap, the defect's charge goes from +1 to −1. (+1/−1) lies 4.20 eV above the valence-band top and 1.05 eV below the conduction-band bottom. It takes more than one electron at once (negative U), and there the charge 0 lies 0.35 eV higher.", "Counting from the valence-band top, the study from r²SCAN+rVV10's energies, in the same gap, has (+1/0) at 3.77 eV; (0/−1) unsettled at 4.37 eV. That study's energy at a charge of 0 isn't plain r²SCAN's, whose self-interaction tends to spread a carrier. The trapped electron's energy is taken from its orbital, as calculated in the same structure without that carrier.", "At a charge of +1, it has 1 H at 0.98 Å and 1 C at 1.35 Å, where N had 2 H at 1.01 Å and 1 C at 1.33 Å (of which 1 H is now 1.77 Å away), and one H atom has moved 0.8 Å away from the defect's site. At a charge of −1, it has 1 H at 1.05 Å and 1 C at 1.33 Å, where N had 2 H at 1.01 Å and 1 C at 1.33 Å (of which 1 H is now 1.64 Å away), and lies 0.5 Å off the site, and one Cl atom has moved 1.2 Å towards the defect's site.", "With self-interaction taken out, the study in r²SCAN traps an electron 1.48 eV from the conduction-band bottom, at a charge of 0. Methods can differ by half an eV or more on such a carrier, even on one structure.", "At a charge of −1 at least one starting structure didn't settle, or rearranged the whole cell, and is left out.", "HSE06 often makes so wide a gap too narrow, by a few tenths of an eV or, in the widest, by over 2 eV, so levels may lie further from one edge or both than is given, and one just inside the true gap may be missed."], "on_the_method": {"known_error": "This sort of defect wasn't checked systematically, but donors' levels deeper than 0.1 eV were 0.3 eV from measured ones on average, and anion vacancies' 0.5 eV."}}, "run_times": {"this_property": ["Our DFT code, r²SCAN single point (22 atoms, 36 k-points): 17 s on 4 vCPUs (AMD EPYC).", "Our DFT code, r²SCAN single point (22 atoms, 144 k-points): 12 s on 16 vCPUs (AMD EPYC).", "Our DFT code, r²SCAN single point with band energies, 2 runs (22 atoms, 36 k-points): 7 s (bands at 29 k-points) and 14 s (bands at 131 k-points) on 16 vCPUs (AMD EPYC).", "Our DFT code, HSE06 single point with band energies (22 atoms, 20 k-points, bands at 2 k-points): 46 s on 16 vCPUs (AMD EPYC).", "Our DFT code, r²SCAN single point with band energies (22 atoms, 96 k-points, bands at 4 k-points): 9 s on 16 vCPUs (AMD EPYC).", "Our DFT code, r²SCAN DFPT Γ-point phonons, permittivity and Born charges with their ground state (22 atoms, 36 k-points, further k-points of its own for the field's response): 41 s on 16 vCPUs (AMD EPYC).", "pydefect, finite-size charge corrections, 26 runs: 2 to 3 s each on 4 vCPUs, summing to 62 s.", "Its runs, timed or not, include those on the perfect crystal, and the semilocal search for the defect's structures."]}}